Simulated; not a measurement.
{"formula": "Nb2O5", "space_group": "I4/mmm", "property": "large polarons", "method": {"name": "r²SCAN, by Fröhlich's model and Feynman's solution of it, from the band masses, the Born charges and the vibrations at Γ", "program": "dft", "known_error": "In our tests on six simple semiconductors and halides, the electrons' coupling lay within 20% of the value that follows from measurements in five (listed by Devreese, arXiv:cond-mat/0004497) and was half of it in CuCl (whose measured phonon we took from memory), and holes, edges of d or f bands and compounds of Pb, Bi or Po weren't tested."}, "notes": ["The remaining notes are on the crystal's structure and ground state.", "A real form can lie above another if it is made at high pressure or temperature. DFT can also misrank two forms, as r²SCAN puts rutile above anatase, and hcp Co above bcc.", "The gap in r²SCAN is typically 20 to 30% too narrow, by our tests."], "caution": "Some of these results are doubtful; see the notes after them.", "structure": {"cell": {"a": 20.457, "c": 3.802}, "sites": [["Nb", "8i", 0.1313, 0, 0], ["Nb", "8i", 0.4003, 0, 0], ["Nb", "16l", 0.1351, 0.2662, 0], ["O", "8h", 0.0698, 0.0698, 0], ["O", "8h", 0.2061, 0.2061, 0], ["O", "8j", 0.0665, 0.5, 0], ["O", "8j", 0.3554, 0.5, 0], ["O", "16l", 0.0693, 0.2099, 0], ["O", "16l", 0.0687, 0.3475, 0], ["O", "16l", 0.2104, 0.3513, 0]], "relaxed_in": "r²SCAN", "starting_structure": "a calculated one from the Materials Project"}, "values": {"electron_frohlich_coupling": null, "electron_polaron_binding_meV": null, "electron_polaron_mass_m_e": null, "hole_frohlich_coupling": null, "hole_polaron_binding_meV": null, "hole_polaron_mass_m_e": null, "mean_longitudinal_polar_phonon_meV": null}, "ground_state": {"method": "r²SCAN", "program": "dft", "energy_above_hull_meV_per_atom": 16, "magnetic_order": "none"}, "notes_on_the_results": {"notes": ["A vibration at Γ is imaginary, at 86i cm⁻¹, so the crystal would distort. That vibration's kinetic energy is 81% Nb and 19% O. The model can't be solved with that vibration. ε∞, which doesn't depend on the vibrations, is 4.80.", "The remaining notes are on the crystal's structure and ground state.", "The crystal lies 16 meV per atom above another structure of this formula, a measured one (COD 1528678) in space group C2/c."]}, "run_times": {"this_property": ["r²SCAN DFPT Γ-point phonons, permittivity and Born charges with their ground state (56 atoms, 20 k-points, further k-points of its own for the field's response): 8.0 min on 16 vCPUs (AMD EPYC).", "r²SCAN single point with band energies, 2 runs (56 atoms, 12 k-points): 39 s (bands at 49 k-points) and 58 s (bands at 105 k-points) on 16 vCPUs (AMD EPYC).", "Together these used 2.6 vCPU-hours."]}}